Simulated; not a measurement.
{"fragment": "Ni(iPr-amd)", "formula": "NiC8H17N2", "abbreviations": {"iPr-amd": "N,N'-diisopropylacetamidinate, C8H17N2"}, "face": "NiSi(010)", "about": "Part of a network of reactions for the thermal atomic layer deposition of NiSi on itself. The slab was cut from the crystal at rev-vdW-DF2's lattice (a = 5.156, b = 3.364, c = 5.600 Å), and is 6.7 Å thick, with its lowest 40% of atoms held and Ni and Si outermost. In rev-vdW-DF2 its surface energy is 16% above that of the lowest face that was tried, (111), at chemical potentials midway between those of the film's equilibria with its two neighbouring solids. In rev-vdW-DF2's tests of this slab with Cl, CO and an adatom, a finer k-mesh than the energies' moved an energy of adsorption by up to 0.01 eV (0.9%), a wider cell (where the site was the same) by 0.05 eV (3.9%), and more held layers by 0.03 eV (2.3%), where the percentages are of those energies' mean size. Large adsorbates in the wide cell also shift the top atoms sideways, by up to 0.5 Å, which those tests don't cover. ", "method": "Plane-wave PAW DFT. rev-vdW-DF2 made the structures and vibrations, from starts that learned potentials proposed, and r²SCAN+rVV10, optB88-vdW and RPBE are single points on those structures. optB88-vdW is close kin to rev-vdW-DF2, so their agreement shows little, and RPBE has no dispersion, so it binds large fragments too weakly. A star marks what is adsorbed. Each fragment is alone in its cell on a clean face, where a film that grows is crowded and rough. Energies are electronic, with no zero-point energy unless they say so. The slab is Ni60Si60, with its lowest 48 atoms held, in a cell of 1.73 nm² by 25 Å, with a dipole correction. Its k-mesh is 2×2 shifted for structures and 3×3 shifted for energies, which are extrapolated from a Gaussian smearing of 0.2 eV. Each energy had a search for lower electronic states. rev-vdW-DF2's also tested for a magnet, and the other methods have spin only where it found one. Free molecules and solids were relaxed in rev-vdW-DF2 too, in cells and meshes of their own, and each method has one cutoff for them and the slab. Atoms count as bonded within 1.22 times the sum of their covalent radii plus 0.1 Å, and hollows of different stacking aren't told apart. Wavenumbers are with the slab held still, so by the reduced mass the stretch of a bond to one of its atoms is too low, by up to about half where that atom is much the lighter.", "search": "The learned potential PET-MAD relaxed 112 starts, which were made by docking it at random sites. It then tried 96 changes to the lowest. Another learned potential relaxed 144 more starts. DFT relaxed 4 of the proposed structures.", "known_errors": ["Against 9 binding energies of H, O and small molecules on Ru, Rh and Ir, derived from measurements, the mean absolute error was 0.33 eV (29% of the mean size) in rev-vdW-DF2, 0.49 (43%) in r²SCAN+rVV10, 0.33 (29%) in optB88-vdW and 0.29 (25%) in RPBE. In rev-vdW-DF2, all of them were too strong. RPBE's error is mostly that of NH₃ and two alkanes, which it binds too weakly or not at all. In rev-vdW-DF2, 7 differences between them of over 0.2 eV (0.61 on average) were 25% off, and 100% had the right sign. So rev-vdW-DF2 missed our pass mark (0.2 eV and 25%, with differences under 50% off and 85% right in sign). Trends between faces are barely tested. No measured case had a halogen, a precursor or a large ligand, or was on Mo or a compound.", "In all 26 whole reactions that were checked against tabulated enthalpies (of metal halides, carbonyls and RuO₄), all four methods put the way from the gaseous precursor to the film too far uphill, by a mean 1.6 to 1.9 eV a molecule (47% to 57% of the mean size). Their spread doesn't show this error, and how it's shared among the steps is unknown.", "A random 75 early fragments were searched again, about three times as hard and from another seed. In rev-vdW-DF2 that found a state over 0.1 eV lower (3% of a mean formation energy) in 6 of them, by at most 0.8 eV. The larger ones among them had had about 50 to 65 starts on PET-MAD, where later ones have 112."], "first_starts_that_became_something_else_on_PET-MAD": {"Ni* + iPr-amd*": 3, "NiH(CH3CH(CH3)NC(CH3)NC(CH3)CH3)*": 2, "NiH(CH3CH(CH2)NC(CH3)NCH(CH3)CH3)*": 1, "Ni(CH3CH(CH3)NC(CH3)NC(CH3)CH3)* + H*": 1}, "formation_energy_eV": {"reaction": "Ni(solid) + 8 CH4(g) + 2 NH3(g) → Ni(iPr-amd)* + 10.5 H2(g)", "rev-vdW-DF2": 4.08, "r²SCAN+rVV10": 4.71, "optB88-vdW": 4.03, "signs": "agree"}, "in_rev-vdW-DF2": {"bonded": "Ni to 3 Ni and 3 Si; N to 1 Ni; N to 1 Si", "bonds_to_the_slab_Å": {"Ni1–Si(s)": [2.23, 2.27, 2.32], "Ni1–Ni(s)": [2.44, 2.57, 2.58], "N7–Ni(s)": [2.07], "N18–Si(s)": [1.84]}, "own_bonds_Å": {"C2–C6": 1.5, "Ni1–N7": 2.07, "C6–N7": 1.36, "N7–C8": 1.51, "C8–C10": 1.53, "C8–C14": 1.53, "C6–N18": 1.34, "N18–C19": 1.49, "C19–C21": 1.53, "C19–C25": 1.53}, "bader_charge_e": -0.81, "bader_charges_e": {"Ni1": -0.13, "C2": 0.03, "C6": 0.96, "N7": -1.07, "C8": 0.3, "C10": 0.02, "C14": 0.01, "N18": -1.39, "C19": 0.32, "C21": 0.02, "C25": 0.01}, "work_function_eV": {"clean": 5.02, "with_it": 3.96}, "d_band_centre_of_the_bonded_atoms_when_clean_eV": -2.11, "largest_move_of_a_slab_atom_Å": 0.53, "poses_and_their_eV_above_it_on_the_structures_mesh": [["Ni to 3 Ni and 3 Si; N to 1 Ni; N to 1 Si", 0.0], ["Ni to 3 Ni and 4 Si; N to 1 Si", 0.04], ["Ni to 3 Ni and 4 Si; N to 1 Si", 0.18]], "structure_Å": "Ni1 0.00 0.00 0.51; C2 1.21 1.34 4.05; H3 2.07 1.84 4.47; H4 0.34 1.58 4.65; H5 1.37 0.25 4.12; C6 0.99 1.68 2.60; N7 -0.19 1.43 1.99; C8 -1.44 1.22 2.82; H9 -2.21 1.07 2.03; C10 -1.87 2.48 3.56; H11 -1.87 3.34 2.87; H12 -2.89 2.34 3.94; H13 -1.22 2.73 4.42; C14 -1.50 -0.06 3.66; H15 -1.04 -0.91 3.11; H16 -2.55 -0.31 3.83; H17 -1.01 0.02 4.64; N18 2.00 2.21 1.87; C19 3.28 2.69 2.44; H20 3.81 3.07 1.55; C21 3.12 3.92 3.34; H22 2.50 4.67 2.83; H23 2.67 3.70 4.32; H24 4.11 4.36 3.52; C25 4.19 1.59 3.00; H26 4.24 0.74 2.29; H27 3.86 1.19 3.97; H28 5.21 1.98 3.12; Si(s) -0.87 0.68 -1.53; Ni(s) 1.45 0.67 -1.50; Ni(s) 0.12 -1.66 -1.47; Si(s) -1.72 -1.35 0.05; Si(s) 1.89 -1.17 0.09; Ni(s) -0.59 2.35 0.18; Si(s) 1.67 2.50 0.08"}, "run_times": ["a search for a fragment's poses with the learned potential PET-MAD (148 atoms): 2,400 s on 16 vCPUs (Intel Xeon).", "relaxations with a learned potential, and not DFT (148 atoms): 48 s on one shared H100.", "rev-vdW-DF2 relaxation of a slab, 5 runs (120 to 148 atoms): 128 to 1,175 s each on 16 vCPUs (AMD EPYC, Intel Xeon).", "rev-vdW-DF2 single point on a slab, with a search for lower electronic states, 3 runs (120 to 148 atoms): 95 to 2,197 s each on 16 vCPUs (Intel Xeon).", "r²SCAN+rVV10 single point on a slab, with a search for lower electronic states, 2 runs (120 to 148 atoms): 472 to 623 s each on 16 vCPUs (Intel Xeon).", "optB88-vdW single point on a slab, with a search for lower electronic states, 2 runs (120 to 148 atoms): 124 to 127 s each on 16 vCPUs (AMD EPYC).", "RPBE single point on a slab, with a search for lower electronic states, 2 runs (120 to 148 atoms): 119 to 147 s each on 16 vCPUs (Intel Xeon).", "a run of the DFT code that needed more memory (148 atoms): 778 s on 16 vCPUs (AMD EPYC).", "rev-vdW-DF2 single point on a slab, with a search for lower electronic states (148 atoms): 258 s on 32 vCPUs (AMD EPYC).", "rev-vdW-DF2 force constants of an adsorbate by finite differences in the DFT code, 5 runs (148 atoms): 1,151 to 3,265 s each on 16 vCPUs (AMD EPYC, Intel Xeon)."]}